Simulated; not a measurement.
{"formula": "Sr2Cu3", "space_group": "Cmcm", "property": "relaxed structure and formation energy", "method": {"name": "r²SCAN", "program": "dft", "known_error": "On alloys and other crystals with few anions or none in our tests, it missed measured formation enthalpies by 0.05 eV per atom and volumes by 1.5% on average. Its competing phases and elements may have used any of our builds. Put on one zero, their energies agreed within 0.13 meV per atom in nine of ten, but about one magnetic run in fifty ended in another state."}, "notes": ["A learned potential took the relaxation's first steps, and DFT finished it. No distortion of lower symmetry was looked for, except any that an order of spins or orbitals brings, so the crystal may be unstable against one.", "The hull is built from a list of measured and predicted phases of these elements, in the same method. Most of those were relaxed by a learned potential and then loosely by DFT, which in a few left the potential's cell as it was.", "In our tests the cohesive energies of 22 transition metals missed by 0.4 eV per atom on average, and a compound carries its elements' errors in proportion.", "The states at the Fermi level are averaged over about 0.1 eV.", "A label such as Sr1 counts that element's sites, in the structure's order.", "The formation energy is relative to fcc Sr (ferromagnetic in r²SCAN, unlike the real metal; the moments lower that metal by about 8 meV per Sr atom) and fcc Cu.", "Our list of phases has no other structure of this formula, so none was compared."], "structure": {"cell": {"a": 4.309, "b": 26.888, "c": 4.261}, "sites": [["Sr", "4c", 0, 0.0672, 0.25], ["Sr", "4c", 0, 0.8021, 0.25], ["Cu", "4c", 0, 0.3867, 0.25], ["Cu", "4c", 0, 0.4775, 0.25], ["Cu", "4c", 0, 0.6589, 0.25]], "relaxed_in": "r²SCAN", "before_relaxation": {"source": "a calculated one from the Alexandria database", "space_group": "Cmcm", "cell": {"a": 4.321, "b": 26.929, "c": 4.306}, "sites": [["Sr", "4c", 0, 0.0682, 0.25], ["Sr", "4c", 0, 0.8004, 0.25], ["Cu", "4c", 0, 0.3852, 0.25], ["Cu", "4c", 0, 0.4772, 0.25], ["Cu", "4c", 0, 0.6623, 0.25]]}}, "values": {"formation_energy_eV_per_atom": -0.029, "energy_above_hull_meV_per_atom": 41, "cohesive_energy_eV_per_atom": 3.08, "band_gap_eV": 0.0, "states_at_fermi_level_per_eV_per_atom": 0.47, "unenhanced_sommerfeld_coefficient_mJ_per_K2_per_mol_of_atoms": 1.11, "density_g_per_cm3": 4.92, "volume_Å3_per_atom": 24.69, "magnetic_order": "none", "dimensions_of_bonding": 3, "is_polar": false, "nearest_neighbours_Å": {"Cu–Cu": 2.44, "Sr–Cu": 3.13}, "neighbours": {"Sr1": "12 Cu (2 at 3.23, 4 at 3.26 and 6 at 3.27 Å)", "Sr2": "7 Cu (2 at 3.13, 4 at 3.21 and 1 at 3.85 Å)", "Cu1": "3 Cu (1 at 2.44 and 2 at 2.46 Å) and 6 Sr (2 at 3.13 and 4 at 3.27 Å)", "Cu2": "3 Cu (1 at 2.44 and 2 at 2.45 Å) and 6 Sr (2 at 3.23 and 4 at 3.26 Å)", "Cu3": "2 Cu at 2.46 Å (120° apart) and 7 Sr (4 at 3.21, 2 at 3.27 and 1 at 3.85 Å)"}, "lowest_mixture_of_other_formulas": [{"formula": "SrCu", "space_group": "P6_3/mmc", "share_of_atoms": 0.6, "formation_energy_eV_per_atom": -0.076, "structure_is_from": "the Materials Project"}, {"formula": "SrCu3", "space_group": "R-3m", "share_of_atoms": 0.4, "formation_energy_eV_per_atom": -0.062, "structure_is_from": "OQMD"}], "energy_above_that_mixture_meV_per_atom": 41}, "notes_on_the_results": {"notes": ["The relaxed crystal is itself among the listed phases, one from Alexandria.", "No lower state came from starting with parallel or opposed spins."]}, "run_times": {"relaxation_and_ground_state": ["The learned potential PET-MAD, first guess at the structure, which DFT may not use (10 atoms): 17 s on 4 vCPUs (Intel Xeon).", "r²SCAN single point, 13 runs: from 10 s (10 atoms, 160 k-points, light settings) to 5.0 min (20 atoms, 80 k-points, spin-polarised, light settings) on 4 vCPUs, summing to 14 min.", "r²SCAN relaxation, 2 runs (10 atoms, 4 steps): 32 s (144 k-points) and 44 s (384 k-points) on 4 vCPUs (Intel Xeon).", "r²SCAN single point with band energies (10 atoms, 243 k-points, bands at 182 k-points): 33 s on 4 vCPUs (Intel Xeon 6975P-C).", "Together these used 66 vCPU-minutes."]}}